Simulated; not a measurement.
{"formula": "ZnGa2GeN4", "space_group": "I-42m", "property": "point defect", "of": {"defect": "Ga on Ge's site"}, "method": {"name": "DD-RSH-CAM supercell at one k-point, with the atoms held where r²SCAN left them after a search in PBEsol, and corrected for its size", "program": "VASP 6.6.1, with our DFT code for the band gap and the permittivities, and pydefect 0.10.1 for the correction", "known_error": "This sort of defect wasn't checked systematically, but donors' levels deeper than 0.1 eV were 0.4 eV from measured ones on average, and anion vacancies' 0.2 eV."}, "notes": ["Charges from +1 to −1 were calculated, in a supercell of 80 atoms whose images lie 10.0 Å apart. There, at one mean-value k-point, away from Γ, VASP relaxed nine defect structures with PBEsol, and then, with r²SCAN, the best at each charge that the defect held. A relaxation stops, often at its first step in the second functional, once it is predicted to gain under 4 meV more in the first or 8 meV in the second, and that gain is counted. One that runs out of steps may have up to 50 meV left. The size correction (after Kumagai and Oba) uses a static permittivity of 9.9 to 10.1 by axis.", "VASP then ran DD-RSH-CAM on four of the defect's structures and on the perfect cell, with the atoms held. Those are the states that were stable in r²SCAN or might become so, and the hybrid hasn't tested any other charge. The valence-band top is the perfect cell's highest level, moved by r²SCAN's step from its k-point to the true top, and the gap of 3.4 eV is DD-RSH-CAM's by our DFT code. DD-RSH-CAM's share of exact exchange falls from 100% at short range to 18% at long range, which is the inverse of the crystal's electronic permittivity, and is half way between at 0.3 Å.", "This Ga has no valence electron left to give once the defect's charge is −1, so at +1 the further holes are on the host's atoms. Only the nearest neighbours are listed, so longer bonds may be left out.", "The remaining notes are on the crystal's structure and ground state.", "The gap in r²SCAN is typically 20 to 30% too narrow, by our tests."], "caution": "Some of these results are doubtful; see the notes after them.", "structure": {"cell": {"a": 4.524, "c": 8.867}, "sites": [["Zn", "2a", 0, 0, 0], ["Ga", "4d", 0, 0.5, 0.25], ["Ge", "2b", 0, 0, 0.5], ["N", "8i", 0.234, 0.234, 0.3748]], "relaxed_in": "r²SCAN", "starting_structure": "a calculated one from the Alexandria database"}, "values": {"host_band_gap_eV": 3.43, "stable_charges": [1, 0, -1], "further_charges_may_be_stable": true, "transition_levels": [{"charges": "+1/0", "above_valence_band_eV": 0.35, "below_conduction_band_eV": 3.08}, {"charges": "0/-1", "above_valence_band_eV": 0.7, "below_conduction_band_eV": 2.74}]}, "ground_state": {"method": "r²SCAN", "program": "our DFT code", "energy_above_hull_meV_per_atom": 6, "magnetic_order": "none"}, "notes_on_the_results": {"notes": ["As the Fermi level rises through the gap, the defect's charge goes from +1 to 0, then −1. (+1/0) lies 0.35 eV above the valence-band top and 3.08 eV below the conduction-band bottom. (0/−1) lies 0.70 eV above the valence-band top and 2.74 eV below the conduction-band bottom.", "Counting from the valence-band top, the study from r²SCAN's energies, in HSE06's gap of 3.0 eV, has (0/−1) at 0.43 eV. That puts (0/−1) 2.56 eV below HSE06's conduction-band bottom. That study's energy at a charge of 0 isn't plain r²SCAN's, whose self-interaction tends to spread a carrier. The trapped hole's energy is taken from its orbital, as calculated in the same structure without that carrier.", "At a charge of −1, it has 4 N at 1.94 Å, where Ge had 4 N at 1.86 Å. At a charge of 0, with one unpaired electron and 66% of the atoms' spin on two N, it has 4 N at 1.91 to 1.96 Å, where Ge had 4 N at 1.86 Å. At a charge of +1, it has 4 N at 1.85 to 1.93 Å, where Ge had 4 N at 1.86 Å, and lies 0.3 Å off the site, and 2 N atoms have moved 0.8 Å off their sites, and two N have formed a bond of 1.59 Å.", "At a charge of +1, DD-RSH-CAM leaves a force of 0.8 eV/Å, net of any in the perfect cell, on an atom, so that state might gain up to some tenths of an eV by relaxing. With self-interaction taken out, the study in r²SCAN traps a hole 0.43 eV from the valence-band top, at a charge of 0. Methods can differ by half an eV or more on such a carrier, even on one structure.", "No starting structure put a second hole into the first one's distortion, so a state with two may lie lower than any here, which would deepen its level or add one."]}, "run_times": {"this_property": ["Our DFT code, r²SCAN DFPT permittivity and Born charges with their ground state (8 atoms, 147 k-points, further k-points of its own for the field's response): 20 s on 4 vCPUs (AMD EPYC).", "Our DFT code, RPA@r²SCAN dielectric matrix at one q-point with its ground state (8 atoms, 9 k-points, 815 empty bands, 150 eV screening cutoff): 16 s on 4 vCPUs (AMD EPYC).", "Our DFT code, DD-RSH-CAM single point (8 atoms, 5×5×5 k-mesh): 13 s on 16 vCPUs (AMD EPYC).", "Our DFT code, r²SCAN single point (8 atoms, 5×5×5 k-mesh): 7 s on 4 vCPUs (AMD EPYC).", "Our DFT code, HSE06 single point (8 atoms, 5×5×5 k-mesh): 13 s on 16 vCPUs (AMD EPYC).", "Our DFT code, r²SCAN single point with band energies (8 atoms, 245 k-points, bands at 4 k-points): 8 s on 4 vCPUs (AMD EPYC).", "Our DFT code, r²SCAN DFPT Γ-point phonons, permittivity and Born charges with their ground state (8 atoms, 147 k-points, further k-points of its own for the field's response): 83 s on 4 vCPUs (Intel Xeon Platinum 8488C).", "pydefect, finite-size charge corrections, 13 runs: 2 to 3 s each on 4 vCPUs, summing to 32 s.", "Its runs, timed or not, include those on the perfect crystal, and the semilocal search for the defect's structures."]}}